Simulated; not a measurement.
{"material": "amorphous Si₄₆Li₂₃Ti₁₉Al₁₂ oxide", "family": "silicate glasses and oxynitrides", "design": {"base": "Si", "second": "Ti", "second_percent": 19, "third": "Li", "third_percent": 23, "fourth": "Al", "fourth_percent": 12, "nitrogen": 0}, "nominal_atomic_percent": {"Al": 4.62, "Li": 8.86, "O": 61.46, "Si": 17.73, "Ti": 7.32}, "method": "One cell of this glass, which learned potentials quenched from the melt and DFT then relaxed. One cell's values scatter about the glass's. Springs kept the hot anions from pairing. So fast a quench leaves more disorder than a real glass has, and the composition may really crystallise or unmix. VASP then calculated the cells in r²SCAN+rVV10 at one k-point, without spin. A cell counts as relaxed if no force is over 0.15 eV/Å. A learned potential proposes how the ions follow a strain or a field, and directions in which it slides are pinned. That can leave one cell's modulus a fifth too high. The moduli are Voigt's averages, an upper bound. Neighbours are counted within 1.32 times the cation's usual distance to its three nearest anions, and their means are over the cations. The mean bond length averages each kind of bond's median. The formation energy is from the elements' crystals and molecules, whose runs had their own cutoff and k-meshes, with no correction. The electrons' responses are plain r²SCAN's. The spectrum is of independent electrons on a finer mesh, with the empty bands raised by HSE06's shift. Tauc's line is fitted where α is 30,000 to 200,000 per cm, and no gap is given where it ends well below the cells' lowest transitions. The index is at 633 nm, from ε∞ in a finite field, with that spectrum's dispersion.", "check_against_measurements": {"summary": "Against measurements on dense films and bulk glasses of oxides and oxynitrides, this method's mean error, and its root-mean-square error in a change, were: density 1% low and 5% (45 cases); Young's modulus 18% low and 21% (29 cases); index 1% high and 3% (34 cases); dielectric constant κ 3% low and 37% (76 cases); Tauc gap 13% low and 23% (31 cases, and 1 with no value). Over amorphous materials of all sorts, they were 1% high and 2% for 50 bond lengths, and 1% high and 13% for 53 coordination numbers. No formation energy or thermal conductivity was compared.", "properties": {"density": {"bar": "met", "least_change_taken_as_resolved": "12%"}, "Young's modulus": {"bar": "missed, with an error in a change of 21% (23% among films), against a bar of 11% and 64% for predicting no change", "least_change_taken_as_resolved": "26%"}, "refractive index": {"bar": "missed, with an error in a change of 4.1% among films, against a bar of 3.5% and 19% for predicting no change", "least_change_taken_as_resolved": "7%"}, "dielectric constant κ": {"bar": "missed, with an error in a change of 37% (45% among films), against a bar of 15% and 90% for predicting no change", "least_change_taken_as_resolved": "57%"}, "Tauc gap": {"bar": "missed, with an error in a change of 23%, against a bar of 9% and 39% for predicting no change", "least_change_taken_as_resolved": "26%"}, "mean bond length": {"bar": "missed, with an error in a change of 2.7% among films, against a bar of 2% and 22% for predicting no change", "least_change_taken_as_resolved": "4%"}, "mean coordination number": {"bar": "missed, with an error in a change of 13% (15% among films), against a bar of 10% and 69% for predicting no change", "least_change_taken_as_resolved": "17%"}}}, "atoms_in_the_cell": {"Al": 5, "Li": 9, "O": 64, "Si": 18, "Ti": 8}, "density_g_per_cm3": 2.64, "youngs_modulus_gpa": 74.787, "mean_coordination": 4.1, "mean_bond_length_angstrom": 1.771, "formation_energy_ev_per_atom": -2.986, "static_dielectric_constant": 7.35, "refractive_index": 1.687, "tauc_gap_ev": 4.715, "bulk_modulus_gpa": 51.314, "shear_modulus_gpa": 29.746, "electronic_dielectric_constant": 2.776, "hse06_gap_between_levels_at_gamma_ev": 3.334, "failures": [], "structure_from_the_learned_potential": {"cubic_cell_side_angstrom": 10.968, "positions_angstrom": {"Al": [[1.996, 0.623, 5.591], [10.025, 9.721, 8.171], [6.203, 9.634, 5.078], [10.632, 0.256, 1.343], [9.103, 1.924, 8.863]], "Li": [[4.503, 7.886, 3.26], [8.439, 0.229, 3.484], [9.402, 3.058, 0.893], [3.605, 10.714, 3.16], [2.215, 8.601, 8.204], [1.291, 1.643, 7.932], [6.537, 2.857, 8.576], [10.579, 1.752, 3.85], [8.184, 2.543, 5.896]], "O": [[6.824, 0.154, 4.389], [9.514, 0.407, 7.774], [7.753, 9.317, 0.083], [2.455, 9.019, 10.178], [1.711, 9.872, 5.414], [8.52, 0.796, 10.098], [9.976, 9.665, 6.263], [9.299, 7.16, 0.226], [3.643, 4.759, 6.156], [2.409, 3.121, 10.404], [10.296, 5.735, 2.303], [5.298, 5.758, 8.073], [3.703, 9.22, 7.233], [0.768, 9.881, 8.534], [10.933, 2.426, 8.827], [4.462, 7.7, 0.854], [7.436, 5.752, 3.597], [9.18, 1.044, 5.001], [5.099, 1.489, 2.964], [7.848, 5.715, 7.581], [0.081, 8.064, 4.372], [8.759, 7.859, 2.661], [0.341, 10.808, 2.895], [3.453, 3.722, 3.598], [0.315, 8.122, 1.772], [2.065, 0.637, 10.253], [7.356, 3.705, 1.343], [9.208, 3.537, 10.087], [4.081, 10.609, 0.974], [6.519, 8.253, 4.028], [1.41, 5.464, 4.307], [4.689, 3.131, 7.893], [2.606, 1.193, 4.085], [8.917, 0.229, 1.644], [0.274, 1.846, 0.817], [9.082, 8.563, 8.933], [3.879, 6.165, 2.801], [10.403, 4.774, 7.925], [6.528, 0.503, 0.83], [9.433, 3.328, 2.968], [5.134, 1.798, 5.645], [8.038, 2.571, 7.671], [7.092, 7.048, 9.741], [2.875, 1.382, 6.913], [7.001, 2.821, 4.225], [0.931, 3.053, 3.344], [3.584, 7.169, 5.129], [10.568, 7.225, 6.869], [0.449, 1.142, 6.154], [5.198, 9.343, 9.37], [8.654, 7.482, 5.267], [2.777, 1.944, 1.634], [0.039, 10.138, 0.046], [5.401, 5.307, 0.845], [4.529, 9.951, 4.705], [0.623, 4.873, 10.144], [2.909, 5.005, 8.709], [6.308, 9.451, 6.809], [6.696, 4.437, 9.733], [5.095, 0.526, 7.963], [9.755, 4.785, 5.157], [5.228, 2.756, 0.116], [2.843, 5.626, 0.342], [2.759, 8.944, 3.198]], "Si": [[5.112, 9.847, 7.815], [4.132, 4.693, 7.666], [1.796, 1.909, 0.288], [9.981, 0.44, 6.202], [7.963, 10.913, 0.339], [2.225, 4.703, 10.145], [5.994, 1.54, 4.321], [9.949, 7.217, 1.716], [2.468, 2.532, 3.204], [6.19, 4.05, 0.26], [7.809, 7.307, 3.85], [10.541, 3.934, 9.311], [10.116, 8.137, 5.629], [4.094, 6.151, 1.227], [8.313, 8.028, 10.225], [6.773, 5.785, 8.776], [4.431, 1.715, 7.088], [1.292, 10.171, 10.049]], "Ti": [[3.191, 5.411, 4.449], [9.484, 5.676, 6.767], [4.985, 1.262, 1.177], [4.161, 9.179, 10.848], [1.003, 9.102, 3.177], [7.818, 4.016, 3.093], [10.873, 4.647, 3.674], [3.248, 8.898, 5.367]]}}, "structure_relaxed_by_dft": {"cubic_cell_side_angstrom": 10.989, "positions_angstrom": {"Al": [[1.983, 0.639, 5.594], [10.049, 9.748, 8.197], [6.201, 9.64, 5.09], [10.657, 0.257, 1.354], [9.124, 1.924, 8.877]], "Li": [[4.506, 7.916, 3.265], [8.462, 0.179, 3.485], [9.431, 3.069, 0.887], [3.609, 10.741, 3.158], [2.222, 8.609, 8.238], [1.291, 1.608, 7.949], [6.564, 2.866, 8.57], [10.589, 1.75, 3.829], [8.203, 2.545, 5.883]], "O": [[6.831, 0.135, 4.391], [9.53, 0.405, 7.795], [7.768, 9.344, 0.072], [2.47, 9.047, 10.198], [1.694, 9.909, 5.4], [8.528, 0.813, 10.119], [9.995, 9.672, 6.295], [9.323, 7.191, 0.246], [3.646, 4.795, 6.171], [2.408, 3.135, 10.438], [10.331, 5.768, 2.316], [5.341, 5.764, 8.073], [3.693, 9.262, 7.247], [0.775, 9.917, 8.553], [10.962, 2.403, 8.871], [4.472, 7.716, 0.85], [7.465, 5.756, 3.601], [9.189, 1.025, 5.004], [5.09, 1.468, 2.974], [7.912, 5.712, 7.627], [0.086, 8.08, 4.406], [8.772, 7.883, 2.683], [0.329, 10.856, 2.921], [3.457, 3.733, 3.604], [0.303, 8.181, 1.807], [2.075, 0.648, 10.272], [7.369, 3.697, 1.338], [9.227, 3.561, 10.081], [4.07, 10.63, 0.98], [6.519, 8.258, 4.042], [1.405, 5.474, 4.329], [4.709, 3.143, 7.886], [2.605, 1.201, 4.091], [8.938, 0.226, 1.641], [0.271, 1.847, 0.822], [9.124, 8.577, 8.961], [3.872, 6.183, 2.808], [10.49, 4.73, 7.898], [6.534, 0.496, 0.842], [9.449, 3.336, 2.96], [5.151, 1.794, 5.649], [8.076, 2.576, 7.67], [7.121, 7.06, 9.763], [2.873, 1.4, 6.906], [7.021, 2.802, 4.207], [0.929, 3.066, 3.34], [3.567, 7.2, 5.125], [10.583, 7.21, 6.881], [0.437, 1.139, 6.174], [5.207, 9.377, 9.39], [8.661, 7.503, 5.281], [2.776, 1.948, 1.643], [0.053, 10.166, 0.056], [5.4, 5.304, 0.855], [4.526, 9.968, 4.72], [0.632, 4.885, 10.144], [2.949, 5.012, 8.741], [6.305, 9.472, 6.823], [6.707, 4.443, 9.759], [5.084, 0.535, 7.975], [9.775, 4.783, 5.154], [5.229, 2.75, 0.117], [2.84, 5.642, 0.349], [2.75, 8.977, 3.202]], "Si": [[5.109, 9.875, 7.831], [4.155, 4.71, 7.677], [1.796, 1.916, 0.292], [9.988, 0.431, 6.217], [7.976, 10.939, 0.341], [2.237, 4.715, 10.165], [6.006, 1.527, 4.321], [9.969, 7.255, 1.739], [2.47, 2.541, 3.208], [6.191, 4.048, 0.264], [7.816, 7.316, 3.863], [10.578, 3.928, 9.317], [10.127, 8.142, 5.654], [4.098, 6.166, 1.231], [8.339, 8.048, 10.251], [6.808, 5.79, 8.8], [4.433, 1.725, 7.088], [1.304, 10.199, 10.072]], "Ti": [[3.186, 5.423, 4.455], [9.53, 5.647, 6.782], [4.99, 1.257, 1.181], [4.175, 9.203, 10.872], [0.997, 9.151, 3.218], [7.835, 4.016, 3.088], [10.895, 4.657, 3.674], [3.232, 8.922, 5.374]]}}, "run_times": ["melt and quench on the learned potential PET-MAD-S 1.6 (with VASP's single points, to correct its pressure), 6 runs (97 to 104 atoms): 2,855 to 8,077 s each on 4 vCPUs (AMD EPYC, Intel Xeon).", "r²SCAN+rVV10 relaxation in VASP, 6 runs (97 to 104 atoms): 286 to 642 s each on 16 vCPUs (AMD EPYC).", "r²SCAN response to a field in VASP, 4 runs (101 to 104 atoms): 963 to 3,103 s each on 16 vCPUs (AMD EPYC, Intel Xeon).", "r²SCAN response to a field in VASP (again, by damped steps, as the Born charges had missed their sum rule), 2 runs (101 to 103 atoms): 1,546 to 1,547 s each on 16 vCPUs (AMD EPYC).", "r²SCAN+rVV10 force constants in VASP, 4 runs (101 to 104 atoms): 626 to 707 s each on 16 vCPUs (AMD EPYC).", "r²SCAN+rVV10 elastic constants in VASP, 6 runs (97 to 104 atoms): 686 to 1,657 s each on 16 vCPUs (AMD EPYC, Intel Xeon).", "HSE06 levels in VASP, 4 runs (101 to 104 atoms): 149 to 218 s each on 16 vCPUs (AMD EPYC).", "r²SCAN optical spectrum in VASP, 4 runs (101 to 104 atoms): 463 to 529 s each on 16 vCPUs (AMD EPYC, Intel Xeon)."]}